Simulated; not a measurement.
{"formula": "Ti2RhIrSb2", "space_group": "Pm", "property": "Mössbauer parameters", "of": {"nucleus": "193Ir"}, "method": {"name": "r²SCAN", "program": "dft", "known_error": "These runs use's own PAW data, which differ from the ground state's."}, "notes": ["Spin–orbit coupling is left out, which can move the gradients at and beside Ir and Sb. In our tests it moved some heavy elements' by next to nothing, and Bi's in Bi₂Se₃ by over half."], "caution": "The crystal's structure or ground state is in some doubt; see the notes after the results.", "structure": {"cell": {"a": 7.498, "b": 4.329, "c": 14.353, "beta": 100.02}, "sites": [["Ti", "1a", 0, 0, 0], ["Ti", "1a", 0.2494, 0, 0.7491], ["Ti", "1a", 0.4991, 0, 0.4988], ["Ti", "1a", 0.7495, 0, 0.2492], ["Ti", "1b", 0.001, 0.5, 0.4997], ["Ti", "1b", 0.2507, 0.5, 0.2496], ["Ti", "1b", 0.5008, 0.5, 0.0001], ["Ti", "1b", 0.7509, 0.5, 0.7496], ["Rh", "1a", 0.0626, 0, 0.1875], ["Rh", "1a", 0.5629, 0, 0.6869], ["Rh", "1a", 0.8127, 0, 0.4366], ["Rh", "1b", 0.5631, 0.5, 0.1875], ["Ir", "1a", 0.3126, 0, 0.9371], ["Ir", "1b", 0.0624, 0.5, 0.6869], ["Ir", "1b", 0.3123, 0.5, 0.4367], ["Ir", "1b", 0.8128, 0.5, 0.937], ["Sb", "1a", 0.1226, 0, 0.3737], ["Sb", "1a", 0.3754, 0, 0.1258], ["Sb", "1a", 0.6246, 0, 0.8735], ["Sb", "1a", 0.8725, 0, 0.6232], ["Sb", "1b", 0.1256, 0.5, 0.8747], ["Sb", "1b", 0.3777, 0.5, 0.6251], ["Sb", "1b", 0.6274, 0.5, 0.3744], ["Sb", "1b", 0.8758, 0.5, 0.1258]], "relaxed_in": "r²SCAN", "starting_structure": "a calculated one from the Open Quantum Materials Database"}, "values": {"sites": {"Ir1": {"isomer_shift_mm_per_s": 0.58, "quadrupole_splitting_mm_per_s": 0.1, "Vzz_1e21_V_per_m2": 0.64, "asymmetry": 0.42, "Vzz_axis": "along its bonds to Sb and Ti"}, "Ir2": {"isomer_shift_mm_per_s": 0.6, "quadrupole_splitting_mm_per_s": -0.05, "Vzz_1e21_V_per_m2": -0.34, "asymmetry": 0.02, "Vzz_axis": "at 23° to its shortest bond (to Ti)"}, "Ir3": {"isomer_shift_mm_per_s": 0.61, "quadrupole_splitting_mm_per_s": 0.04, "Vzz_1e21_V_per_m2": 0.24, "asymmetry": 0.3, "Vzz_axis": "at 28° to its shortest bond (to Ti)"}, "Ir4": {"isomer_shift_mm_per_s": 0.59, "quadrupole_splitting_mm_per_s": 0.08, "Vzz_1e21_V_per_m2": 0.52, "asymmetry": 0.45, "Vzz_axis": "along its bonds to Sb and Ti"}}, "mean_isomer_shift_mm_per_s": 0.6}, "ground_state": {"method": "r²SCAN", "program": "dft", "energy_above_hull_meV_per_atom": 0, "magnetic_order": "none"}, "notes_on_the_results": {"notes": ["The parameters are for atoms at rest. Velocities are for the γ ray of 73 keV. The splitting has the sign of eQVzz, for the ground level's tabulated quadrupole moment Q of +751 mb (Stone, IAEA, INDC(NDS)-0833, 2021). A site's number counts its element's sites in the structure's order.", "By Löwdin's projections in the DFT code, Ir1's d orbitals hold 8.16 electrons, and dxy + dx²−y² − (dxz + dyz)/2 − dz² is 0.00, with z along the axis of Vzz; Ir2's d orbitals hold 8.16 electrons, and dxy + dx²−y² − (dxz + dyz)/2 − dz² is 0.00, with z along the axis of Vzz; Ir4's d orbitals hold 8.16 electrons, and dxy + dx²−y² − (dxz + dyz)/2 − dz² is 0.00, with z along the axis of Vzz. These counts move charge from anions to cations, so they compare only between sites with like neighbours, and to about 0.03 electron. A positive imbalance makes Vzz more positive, but uneven p orbitals, which aren't counted, often outweigh it.", "The isomer shift is against Ir metal, from the density at the nucleus by a straight line that is fitted to the measured shifts of 7 sites. So few sites make the known error itself unsure, and five of them are complex ions, which we calculated in salts of our own choice.", "The remaining notes are on the crystal's structure and ground state.", "Without spin–orbit coupling, a narrow gap in r²SCAN of a compound of Sb, Te, Hg or Tl can be too wide as well as too narrow."]}, "run_times": {"this_property": ["r²SCAN single point with electric field gradients (24 atoms, 100 k-points): 3.4 min on 4 vCPUs (Intel Xeon).", "r²SCAN single point (24 atoms, 100 k-points): 68 s on 16 vCPUs (AMD EPYC).", "Together these used 32 vCPU-minutes."]}}